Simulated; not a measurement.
{"formula": "Sr3ThS7", "space_group": "Imm2", "property": "effective masses", "method": {"name": "r²SCAN+rVV10 without spin–orbit coupling or phonons, as the bare bands' conductivity masses, averaged over each edge's carriers at 300 K", "program": "The DFT code and BoltzTraP2 26.3.1", "known_error": "We have no test on the bands of thorium, whose masses depend strongly on the functional."}, "notes": ["A carrier's mass is the harmonic mean over directions.", "The distance to the next band is the least at one k-point, among the states within 0.1 eV of the edge.", "In reality an actinide's 5f bands are much changed by spin–orbit coupling and by correlation, which are left out, so the figures for any edge that is made of them are only a rough guide.", "Coordinates of k are in the reciprocal axes of the conventional cell.", "The remaining notes are on the crystal's structure and ground state.", "The gap in r²SCAN+rVV10 is typically 20 to 30% too narrow, by our tests."], "structure": {"cell": {"a": 5.477, "b": 11.603, "c": 8.853}, "sites": [["Sr", "2a", 0, 0, 0], ["Sr", "4d", 0, 0.2625, 0.2959], ["Th", "2b", 0, 0.5, 0.9072], ["S", "2a", 0, 0, 0.3404], ["S", "4c", 0.3083, 0, 0.7114], ["S", "4d", 0, 0.2616, 0.9508], ["S", "4d", 0, 0.4097, 0.6006]], "relaxed_in": "r²SCAN+rVV10", "starting_structure": "a calculated one, made by putting other elements into a structure from the Materials Project or the Crystallography Open Database and relaxing it with the learned potential PET-OMat"}, "values": {"electron_mass_mₑ": 0.54, "electron_masses_by_direction_mₑ": {"along a": 0.21, "along c": 1.4, "along b": 48}, "electron_density_of_states_mass_mₑ": 2.0, "effective_density_of_conduction_states_at_300_K_per_cm3": 7.3e+19, "conduction_bottom_at": "zone-boundary point k = (0.5, 0.5, 0)", "distance_to_the_next_conduction_band_eV": 0.81, "hole_mass_mₑ": 1.3, "hole_masses_by_direction_mₑ": {"along b": 0.63, "along a": 1.3, "along c": 24}, "hole_density_of_states_mass_mₑ": 2.9, "effective_density_of_valence_states_at_300_K_per_cm3": 1.2e+20, "valence_top_at": "near k = (0.5, 0, 0)", "distance_to_the_next_valence_band_eV": 0.29}, "ground_state": {"method": "r²SCAN+rVV10", "program": "dft", "energy_above_hull_meV_per_atom": 13, "magnetic_order": "none"}, "run_times": {"this_property": ["r²SCAN+rVV10 single point with band energies, 2 runs (11 atoms, 45 k-points): 9 s (bands at 1 k-point) and 15 s (bands at 38 k-points) on 4 vCPUs (Intel Xeon).", "r²SCAN+rVV10 single point with band energies, 5 runs (11 atoms, 45 k-points): from 8 s (bands at 180 k-points) to 38 s (bands at 320 k-points) on 16 vCPUs, summing to 80 s.", "BoltzTraP2, band interpolation and Boltzmann transport (11 atoms, 3 bands, 699 irreducible k-points): 18 s on 4 vCPUs (AMD EPYC).", "Together these used 24 vCPU-minutes."]}}